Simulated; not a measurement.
{"formula": "ScTaPd2Sn2", "space_group": "Pmn2_1", "property": "band gap", "method": {"name": "HSE06, without phonons or spin–orbit coupling, but for the values that name the coupling", "program": "dft", "known_error": "In our tests on nine compounds of Pd, Pt or Ir without moments, none an oxide, fluoride or chloride, HSE06 missed the measured gap by 0.3 eV on average, either way."}, "notes": ["HSE06's band edges were sought on its k-mesh, at points where the ground state's bands lie at or near their edges, and where its own levels pointed to a narrower gap. So a place that symmetry doesn't fix is usually taken from those bands, and is only rough.", "The change that spin–orbit coupling makes to the gap is from HSE06 made self-consistent with it.", "Coordinates of k are in the reciprocal axes of the conventional cell."], "values": {"band_gap_eV": 0.6, "gap_type": "indirect", "valence_top_at": "near k = (0, 0.33, 0)", "conduction_bottom_at": "zone-boundary point k = (0.5, 0, 0)", "least_direct_gap_eV": 0.69, "least_direct_gap_at": "Γ", "band_gap_with_spin_orbit_eV": 0.54, "least_direct_gap_with_spin_orbit_eV": 0.69}, "structure": {"cell": {"a": 4.423, "b": 8.884, "c": 6.28}, "sites": [["Sc", "2a", 0, 0.1214, 0], ["Ta", "2a", 0, 0.6263, 0.007], ["Pd", "2a", 0, 0.3852, 0.2633], ["Pd", "2a", 0, 0.8645, 0.2451], ["Sn", "2a", 0, 0.1256, 0.4949], ["Sn", "2a", 0, 0.6267, 0.5126]], "relaxed_in": "r²SCAN", "starting_structure": "a calculated one from the Open Quantum Materials Database"}, "ground_state": {"method": "r²SCAN", "program": "dft", "energy_above_hull_meV_per_atom": 9, "band_gap_eV": 0.45, "band_gap_with_spin_orbit_eV": 0.41, "magnetic_order": "none"}, "run_times": {"this_property": ["HSE06 single point with band energies, 2 runs (12 atoms): 20 s (16 k-points, bands at 2 k-points) and 67 s (90 k-points, bands at 6 k-points) on 16 vCPUs (AMD EPYC).", "HSE06+SOC single point with band energies (12 atoms, 16 k-points, bands at 2 k-points): 3.2 min on 16 vCPUs (AMD EPYC).", "Together these used 74 vCPU-minutes."]}}